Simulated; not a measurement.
{"material": "amorphous Sc₀.₈Al₀.₂O₁.₅ on Ge", "family": "amorphous insulators on silicon, germanium and other cubic channels", "design": {"channel": "Ge", "host": "Sc", "guest": "Al", "share": 0.2, "nitrogen": 0}, "what": "one periodic stack of amorphous Sc₀.₈Al₀.₂O₁.₅ and Ge(001), with two interfaces", "formula": "Al11Sc43Ge88O97", "method": "A stack is periodic, with two abrupt interfaces on Ge(001), and has no native oxide, interlayer, hydrogen or fixed charge. The insulator has just enough extra anions to take the electrons of the faces' cut bonds. The insulator was melted and quenched between the faces by the learned potential PET-MAD, with every mass set to 25 u, under restraints that keep the channel whole, its back bonds free of anions, the anions apart and the film unpolarised. Then r²SCAN relaxed it for up to about eight steps at one k-point, with the channel's inner planes held, and lined up the two sides by the potentials at their atoms. The insulator's edges are medians over 6 cells of the glass alone, which PET-MAD quenched and r²SCAN relaxed. They are from PBE0 with 1/ε∞ of exact exchange, in one snapshot of PET-MAD's zero-point and 300 K vibrations. The channel's edges are HSE06's at r²SCAN's lattice, with the valence edge raised as spin–orbit coupling raises r²SCAN's. The code is our DFT code, but for the channel's lattice and spin–orbit shift and the glass's ε∞, which are VASP's.", "check_against_measurements": {"summary": "This method failed its check, against internal photoemission from one group on 12 channels and photoemission from seven groups on silicon. Between channels, a change in the insulator's conduction edge over the channel's valence edge was 0.68 eV off (root mean square), where 0.5 was allowed and predicting no change gives 0.70. A change of insulator was 0.69 eV off for electrons, against 0.64, and 0.87 for holes, against 0.92. Without silica, both were about twice as far off as predicting no change. Against internal photoemission, the conduction edges of insulators other than silica lay 0.5 eV too low on silicon, on average, and 0.5 eV too high on germanium. Barriers for holes were 0.7 eV too high on average, and Al₂O₃'s and HfO₂'s on silicon 0.9 to 2.3 eV too high. Nine of the alloy channels weren't compared, SiGe among them. The channel's gap, which the barrier for electrons subtracts, is unchecked, as are the density, the permittivity and the bonds.", "properties": {}}, "caveats": ["The potential feels no long-range field, and it sets where the ions near the interface end up, and so the interface's dipole. Melting eight pairs again in r²SCAN moved their mean barriers by up to 0.7 eV, and the standard errors leave that out.", "A stack has a gap if r²SCAN gives it over 0.3 eV at its one k-point. The others are averaged in, and the mean is unsound if they are the majority.", "By our own rule, a cell is partly crystallised if its cations' strongest Bragg peak is over half a perfect crystal's. Glassy ones have 0.15 to 0.4 of it, and some lie between.", "The hybrid's gaps of these glasses can miss those of real films by about 2 eV either way. Silica's is 9.9 eV against a measured 8.9 (Afanas'ev and Stesmans, 2000)."], "this_stack": {"electron_barrier_ev": 3.39, "hole_barrier_ev": 2.029, "r2scan_gap_at_one_k_point_ev": 0.47}, "mean_of_all_stacks": {"electron_barrier_ev": 2.774, "hole_barrier_ev": 2.645, "percent_with_a_gap": 90.0}, "partly_crystallised": false, "strongest_bragg_peak_of_the_cations": 0.165, "mean_atom_of_the_channel_faces": {"bonds_to_insulator_anions": 1.875, "bonds_to_insulator_cations": 0.0, "bonds_along_the_face": 0.125, "share_with_under_four_bonds": 0.062}, "largest_force_left_ev_angstrom": 0.061, "quench_ps": 13.8, "structure_from_learned_potential": {"lattice_angstrom": [[11.361, 0.0, 0.0], [0.0, 11.361, 0.0], [0.0, 0.0, 32.285]], "sites_fractional": [["Ge", 0.9466, 0.9522, 0.4389], ["Ge", 0.286, 0.2917, 0.4411], ["Ge", 0.9991, 0.4842, 0.4416], ["Ge", 0.298, 0.7927, 0.4417], ["Ge", 0.5049, 0.9997, 0.429], ["Ge", 0.7106, 0.2032, 0.4469], ["Ge", 0.5013, 0.5, 0.4406], ["Ge", 0.7859, 0.7911, 0.4388], ["Ge", 0.1339, 0.379, 0.3951], ["Ge", 0.3747, 0.1374, 0.3952], ["Ge", 0.1285, 0.8805, 0.4011], ["Ge", 0.3838, 0.6348, 0.3966], ["Ge", 0.6323, 0.3692, 0.4005], ["Ge", 0.8688, 0.1215, 0.3986], ["Ge", 0.6364, 0.8722, 0.3911], ["Ge", 0.8856, 0.6318, 0.3999], ["Ge", 0.0008, 0.2493, 0.3545], ["Ge", 0.2475, 0.0059, 0.3539], ["Ge", 0.0084, 0.7529, 0.3538], ["Ge", 0.2548, 0.5083, 0.3525], ["Ge", 0.505, 0.2562, 0.3523], ["Ge", 0.7537, 0.005, 0.3499], ["Ge", 0.5044, 0.7505, 0.3506], ["Ge", 0.7558, 0.5011, 0.356], ["Ge", 0.125, 0.125, 0.3079], ["Ge", 0.375, 0.375, 0.3079], ["Ge", 0.125, 0.625, 0.3079], ["Ge", 0.375, 0.875, 0.3079], ["Ge", 0.625, 0.125, 0.3079], ["Ge", 0.875, 0.375, 0.3079], ["Ge", 0.625, 0.625, 0.3079], ["Ge", 0.875, 0.875, 0.3079], ["Ge", 0.0, 0.0, 0.2639], ["Ge", 0.25, 0.25, 0.2639], ["Ge", 0.0, 0.5, 0.2639], ["Ge", 0.25, 0.75, 0.2639], ["Ge", 0.5, 0.0, 0.2639], ["Ge", 0.75, 0.25, 0.2639], ["Ge", 0.5, 0.5, 0.2639], ["Ge", 0.75, 0.75, 0.2639], ["Ge", 0.125, 0.375, 0.2199], ["Ge", 0.375, 0.125, 0.2199], ["Ge", 0.125, 0.875, 0.2199], ["Ge", 0.375, 0.625, 0.2199], ["Ge", 0.625, 0.375, 0.2199], ["Ge", 0.875, 0.125, 0.2199], ["Ge", 0.625, 0.875, 0.2199], ["Ge", 0.875, 0.625, 0.2199], ["Ge", 0.0, 0.25, 0.1759], ["Ge", 0.25, 0.0, 0.1759], ["Ge", 0.0, 0.75, 0.1759], ["Ge", 0.25, 0.5, 0.1759], ["Ge", 0.5, 0.25, 0.1759], ["Ge", 0.75, 0.0, 0.1759], ["Ge", 0.5, 0.75, 0.1759], ["Ge", 0.75, 0.5, 0.1759], ["Ge", 0.125, 0.125, 0.132], ["Ge", 0.375, 0.375, 0.132], ["Ge", 0.125, 0.625, 0.132], ["Ge", 0.375, 0.875, 0.132], ["Ge", 0.625, 0.125, 0.132], ["Ge", 0.875, 0.375, 0.132], ["Ge", 0.625, 0.625, 0.132], ["Ge", 0.875, 0.875, 0.132], ["Ge", 0.0021, 0.0011, 0.0892], ["Ge", 0.2513, 0.2518, 0.0857], ["Ge", 0.0027, 0.505, 0.0864], ["Ge", 0.2526, 0.746, 0.0871], ["Ge", 0.5036, 0.9985, 0.0842], ["Ge", 0.7513, 0.2497, 0.087], ["Ge", 0.5054, 0.5002, 0.0851], ["Ge", 0.7489, 0.7465, 0.0861], ["Ge", 0.131, 0.385, 0.0416], ["Ge", 0.3809, 0.1323, 0.04], ["Ge", 0.1187, 0.87, 0.0467], ["Ge", 0.3849, 0.6322, 0.0404], ["Ge", 0.638, 0.3775, 0.0402], ["Ge", 0.8846, 0.1289, 0.0452], ["Ge", 0.6307, 0.8681, 0.0385], ["Ge", 0.883, 0.6336, 0.0414], ["Ge", 0.9899, 0.2733, 1.0], ["Ge", 0.2476, 0.9906, 0.0052], ["Ge", 0.9847, 0.7797, 0.995], ["Ge", 0.2804, 0.4883, 0.9975], ["Ge", 0.5063, 0.2633, 0.9935], ["Ge", 0.7793, 0.9879, 0.0022], ["Ge", 0.4786, 0.7755, 0.9892], ["Ge", 0.7826, 0.4917, 0.9968], ["Sc", 0.5494, 0.4613, 0.7758], ["O", 0.7331, 0.5773, 0.9559], ["O", 0.6924, 0.524, 0.7408], ["Sc", 0.2985, 0.1484, 0.6608], ["Sc", 0.2681, 0.4219, 0.8254], ["O", 0.7619, 0.2307, 0.4979], ["Al", 0.6082, 0.1835, 0.8086], ["Al", 0.838, 0.529, 0.7558], ["O", 0.558, 0.4103, 0.5804], ["Al", 0.115, 0.3362, 0.5143], ["O", 0.4579, 0.9195, 0.6434], ["Sc", 0.9078, 0.1021, 0.5336], ["O", 0.9646, 0.3328, 0.6571], ["O", 0.1155, 0.7056, 0.5673], ["Al", 0.7735, 0.3469, 0.8352], ["Sc", 0.5376, 0.864, 0.5897], ["O", 0.0694, 0.4773, 0.491], ["O", 0.2451, 0.7695, 0.8921], ["Sc", 0.6692, 0.9592, 0.7621], ["O", 0.3885, 0.9993, 0.8827], ["O", 0.9533, 0.9939, 0.4901], ["O", 0.8271, 0.6569, 0.8537], ["O", 0.7475, 0.2192, 0.6989], ["Al", 0.6611, 0.8981, 0.8548], ["O", 0.249, 0.678, 0.7684], ["Sc", 0.3631, 0.1905, 0.7751], ["O", 0.7948, 0.4328, 0.8824], ["O", 0.1851, 0.9924, 0.9544], ["Sc", 0.0237, 0.5503, 0.5639], ["Sc", 0.4538, 0.6734, 0.87], ["Sc", 0.9585, 0.5284, 0.8465], ["O", 0.882, 0.3765, 0.9747], ["O", 0.9868, 0.2494, 0.5131], ["O", 0.4614, 0.7632, 0.9348], ["Sc", 0.441, 0.7076, 0.7666], ["Sc", 0.2413, 0.7539, 0.706], ["O", 0.0903, 0.8519, 0.8066], ["O", 0.6373, 0.988, 0.6976], ["Sc", 0.053, 0.7214, 0.628], ["O", 0.9845, 0.0446, 0.5799], ["O", 0.3948, 0.3947, 0.4575], ["O", 0.0553, 0.707, 0.9548], ["Sc", 0.7347, 0.4292, 0.5871], ["Sc", 0.5987, 0.5211, 0.686], ["Sc", 0.7516, 0.6973, 0.6176], ["Al", 0.0082, 0.3695, 0.7067], ["O", 0.925, 0.279, 0.8455], ["O", 0.3043, 0.5782, 0.8521], ["O", 0.6878, 0.6125, 0.5615], ["O", 0.5648, 0.9712, 0.8193], ["O", 0.5705, 0.568, 0.4815], ["O", 0.2438, 0.75, 0.6419], ["O", 0.8535, 0.4498, 0.8017], ["Sc", 0.0351, 0.06, 0.9208], ["O", 0.5298, 0.3553, 0.6916], ["O", 0.8749, 0.1558, 0.911], ["O", 0.3934, 0.3791, 0.9841], ["O", 0.7498, 0.1097, 0.788], ["Sc", 0.6913, 0.1458, 0.9165], ["Sc", 0.9019, 0.7818, 0.7176], ["O", 0.9039, 0.0946, 0.6652], ["Al", 0.6305, 0.6752, 0.5153], ["Sc", 0.4718, 0.3451, 0.6284], ["Al", 0.3127, 0.8873, 0.6289], ["O", 0.5449, 0.6056, 0.8108], ["O", 0.8461, 0.9439, 0.7318], ["O", 0.7035, 0.2102, 0.8565], ["Sc", 0.3208, 0.8904, 0.9234], ["O", 0.5143, 0.745, 0.5428], ["Sc", 0.7946, 0.9436, 0.6584], ["O", 0.8604, 0.6817, 0.7692], ["O", 0.9878, 0.1024, 0.7967], ["O", 0.2211, 0.9814, 0.6568], ["O", 0.4043, 0.8099, 0.7172], ["Sc", 0.049, 0.0326, 0.6346], ["Sc", 0.3139, 0.168, 0.8643], ["Sc", 0.1224, 0.3512, 0.6233], ["O", 0.7681, 0.2686, 0.6084], ["O", 0.2106, 0.2456, 0.8123], ["O", 0.1501, 0.1036, 0.8788], ["O", 0.5383, 0.1386, 0.7577], ["O", 0.4679, 0.5603, 0.7308], ["O", 0.7589, 0.7691, 0.6789], ["Sc", 0.5173, 0.5875, 0.5879], ["O", 0.7293, 0.764, 0.4877], ["Sc", 0.1165, 0.0179, 0.8238], ["Al", 0.8682, 0.3476, 0.5031], ["O", 0.7741, 0.8707, 0.8168], ["O", 0.8994, 0.9061, 0.9746], ["Sc", 0.7033, 0.7035, 0.8031], ["O", 0.2745, 0.5296, 0.9445], ["Sc", 0.2831, 0.7358, 0.5474], ["O", 0.1479, 0.1818, 0.6316], ["O", 0.1014, 0.4673, 0.8033], ["O", 0.1562, 0.3942, 0.72], ["Sc", 0.2824, 0.5667, 0.6337], ["Sc", 0.8652, 0.1223, 0.7387], ["Al", 0.8397, 0.2361, 0.6539], ["O", 0.2952, 0.3665, 0.6444], ["O", 0.2212, 0.2569, 0.4877], ["O", 0.9537, 0.5062, 0.7222], ["O", 0.971, 0.9624, 0.8683], ["O", 0.5337, 0.5306, 0.8964], ["O", 0.1069, 0.5366, 0.6253], ["O", 0.4611, 0.1912, 0.8304], ["O", 0.3284, 0.2147, 0.7157], ["O", 0.0587, 0.6734, 0.8559], ["O", 0.5636, 0.7244, 0.6288], ["Sc", 0.1443, 0.6212, 0.9112], ["Sc", 0.9377, 0.3308, 0.9101], ["O", 0.2534, 0.7298, 0.4868], ["O", 0.9133, 0.6458, 0.6019], ["Sc", 0.1225, 0.5608, 0.7415], ["O", 0.6494, 0.3369, 0.8001], ["O", 0.3213, 0.3384, 0.8804], ["O", 0.3422, 0.8806, 0.576], ["O", 0.4079, 0.9015, 0.4561], ["O", 0.6041, 0.0898, 0.459], ["O", 0.0417, 0.4691, 0.8977], ["Sc", 0.4227, 0.4146, 0.9197], ["O", 0.712, 0.8913, 0.6064], ["O", 0.2575, 0.5778, 0.6973], ["O", 0.7126, 0.5283, 0.6391], ["O", 0.3665, 0.893, 0.9883], ["O", 0.9644, 0.8671, 0.6509], ["Sc", 0.5748, 0.175, 0.6977], ["O", 0.3902, 0.8005, 0.8237], ["O", 0.6088, 0.791, 0.757], ["O", 0.6893, 0.0826, 0.9741], ["O", 0.8718, 0.3984, 0.4514], ["O", 0.3788, 0.3842, 0.7762], ["O", 0.1242, 0.3902, 0.564], ["O", 0.0527, 0.2276, 0.9528], ["O", 0.4667, 0.1733, 0.6435], ["O", 0.8683, 0.4464, 0.5439], ["O", 0.2979, 0.033, 0.8057], ["Sc", 0.8538, 0.0967, 0.8456], ["Al", 0.4138, 0.9548, 0.8301], ["Sc", 0.2137, 0.731, 0.8271], ["Sc", 0.3399, 0.4116, 0.7109], ["Sc", 0.0409, 0.2851, 0.7974], ["O", 0.344, 0.5936, 0.5759], ["O", 0.7167, 0.9978, 0.8883], ["O", 0.9655, 0.2646, 0.7422], ["O", 0.4574, 0.5243, 0.6446], ["Sc", 0.7058, 0.5865, 0.8961], ["O", 0.6198, 0.753, 0.8666], ["Sc", 0.9421, 0.8069, 0.838], ["O", 0.5396, 0.2634, 0.9393], ["O", 0.066, 0.7185, 0.7083], ["Sc", 0.5551, 0.831, 0.6846]]}, "structure_after_r2scan": {"lattice_angstrom": [[11.361, 0.0, 0.0], [0.0, 11.361, 0.0], [0.0, 0.0, 32.285]], "sites_fractional": [["Ge", 0.9116, 0.9532, 0.4503], ["Ge", 0.2723, 0.2828, 0.4417], ["Ge", 0.9921, 0.4788, 0.4423], ["Ge", 0.2897, 0.7924, 0.4437], ["Ge", 0.4965, 0.9968, 0.4298], ["Ge", 0.6947, 0.2026, 0.4487], ["Ge", 0.4878, 0.4892, 0.4423], ["Ge", 0.7721, 0.7793, 0.4417], ["Ge", 0.1276, 0.377, 0.3953], ["Ge", 0.3677, 0.134, 0.3954], ["Ge", 0.1168, 0.8873, 0.4034], ["Ge", 0.3772, 0.6322, 0.3969], ["Ge", 0.6249, 0.3686, 0.3988], ["Ge", 0.8641, 0.1218, 0.4003], ["Ge", 0.6308, 0.8696, 0.3927], ["Ge", 0.8824, 0.6308, 0.4013], ["Ge", 0.9973, 0.2468, 0.3547], ["Ge", 0.2429, 0.0014, 0.3543], ["Ge", 0.0051, 0.7538, 0.3549], ["Ge", 0.2511, 0.5047, 0.3528], ["Ge", 0.5002, 0.2518, 0.3523], ["Ge", 0.7513, 0.002, 0.3512], ["Ge", 0.5009, 0.748, 0.3512], ["Ge", 0.7544, 0.5004, 0.3563], ["Ge", 0.125, 0.125, 0.3079], ["Ge", 0.375, 0.375, 0.3079], ["Ge", 0.125, 0.625, 0.3079], ["Ge", 0.375, 0.875, 0.3079], ["Ge", 0.625, 0.125, 0.3079], ["Ge", 0.875, 0.375, 0.3079], ["Ge", 0.625, 0.625, 0.3079], ["Ge", 0.875, 0.875, 0.3079], ["Ge", 0.0, 0.0, 0.2639], ["Ge", 0.25, 0.25, 0.2639], ["Ge", 0.0, 0.5, 0.2639], ["Ge", 0.25, 0.75, 0.2639], ["Ge", 0.5, 0.0, 0.2639], ["Ge", 0.75, 0.25, 0.2639], ["Ge", 0.5, 0.5, 0.2639], ["Ge", 0.75, 0.75, 0.2639], ["Ge", 0.125, 0.375, 0.2199], ["Ge", 0.375, 0.125, 0.2199], ["Ge", 0.125, 0.875, 0.2199], ["Ge", 0.375, 0.625, 0.2199], ["Ge", 0.625, 0.375, 0.2199], ["Ge", 0.875, 0.125, 0.2199], ["Ge", 0.625, 0.875, 0.2199], ["Ge", 0.875, 0.625, 0.2199], ["Ge", 0.0, 0.25, 0.1759], ["Ge", 0.25, 0.0, 0.1759], ["Ge", 0.0, 0.75, 0.1759], ["Ge", 0.25, 0.5, 0.1759], ["Ge", 0.5, 0.25, 0.1759], ["Ge", 0.75, 0.0, 0.1759], ["Ge", 0.5, 0.75, 0.1759], ["Ge", 0.75, 0.5, 0.1759], ["Ge", 0.125, 0.125, 0.132], ["Ge", 0.375, 0.375, 0.132], ["Ge", 0.125, 0.625, 0.132], ["Ge", 0.375, 0.875, 0.132], ["Ge", 0.625, 0.125, 0.132], ["Ge", 0.875, 0.375, 0.132], ["Ge", 0.625, 0.625, 0.132], ["Ge", 0.875, 0.875, 0.132], ["Ge", 0.0017, 0.0002, 0.0902], ["Ge", 0.2508, 0.2503, 0.0864], ["Ge", 0.0023, 0.5039, 0.0869], ["Ge", 0.2515, 0.7456, 0.0881], ["Ge", 0.5026, 0.9961, 0.0846], ["Ge", 0.7505, 0.2486, 0.088], ["Ge", 0.5045, 0.4984, 0.0858], ["Ge", 0.7476, 0.745, 0.0866], ["Ge", 0.1243, 0.3772, 0.042], ["Ge", 0.375, 0.1256, 0.0407], ["Ge", 0.114, 0.8654, 0.0479], ["Ge", 0.3781, 0.6259, 0.0416], ["Ge", 0.6327, 0.3713, 0.041], ["Ge", 0.8795, 0.1232, 0.0466], ["Ge", 0.6263, 0.863, 0.0385], ["Ge", 0.8784, 0.6284, 0.0417], ["Ge", 0.9811, 0.2648, 0.0009], ["Ge", 0.2415, 0.9839, 0.0065], ["Ge", 0.982, 0.7735, 0.9958], ["Ge", 0.2732, 0.4806, 0.9998], ["Ge", 0.498, 0.2566, 0.9961], ["Ge", 0.7754, 0.9833, 0.0036], ["Ge", 0.4681, 0.7681, 0.9913], ["Ge", 0.776, 0.4837, 0.9985], ["Sc", 0.5273, 0.4379, 0.7765], ["O", 0.7226, 0.5663, 0.9577], ["O", 0.6699, 0.499, 0.7411], ["Sc", 0.2721, 0.1298, 0.6625], ["Sc", 0.2452, 0.4002, 0.8278], ["O", 0.7335, 0.2458, 0.4988], ["Al", 0.5875, 0.1625, 0.8091], ["Al", 0.8137, 0.5104, 0.7571], ["O", 0.5449, 0.3823, 0.5831], ["Al", 0.0966, 0.3211, 0.5152], ["O", 0.4409, 0.8939, 0.6462], ["Sc", 0.8703, 0.12, 0.548], ["O", 0.9351, 0.3153, 0.6572], ["O", 0.099, 0.6868, 0.5697], ["Al", 0.7515, 0.3291, 0.8368], ["Sc", 0.5189, 0.838, 0.5925], ["O", 0.0562, 0.4655, 0.4927], ["O", 0.2333, 0.7505, 0.8931], ["Sc", 0.6552, 0.9321, 0.7645], ["O", 0.3713, 0.9779, 0.8839], ["O", 0.88, 0.0044, 0.4983], ["O", 0.8093, 0.6387, 0.8569], ["O", 0.7187, 0.1984, 0.6916], ["Al", 0.6404, 0.8773, 0.8567], ["O", 0.2297, 0.6511, 0.7702], ["Sc", 0.3429, 0.1686, 0.7769], ["O", 0.7724, 0.4101, 0.8855], ["O", 0.1744, 0.98, 0.9567], ["Sc", 0.0064, 0.5334, 0.566], ["Sc", 0.4321, 0.6533, 0.8719], ["Sc", 0.9407, 0.509, 0.8474], ["O", 0.8725, 0.3671, 0.977], ["O", 0.9643, 0.2411, 0.5137], ["O", 0.4457, 0.7474, 0.9378], ["Sc", 0.4231, 0.6839, 0.7684], ["Sc", 0.2234, 0.7254, 0.7088], ["O", 0.0708, 0.8315, 0.8082], ["O", 0.6191, 0.9643, 0.701], ["Sc", 0.0346, 0.6995, 0.6314], ["O", 0.9675, 0.0323, 0.5821], ["O", 0.3808, 0.3856, 0.4581], ["O", 0.0507, 0.6991, 0.9559], ["Sc", 0.7189, 0.4093, 0.5861], ["Sc", 0.5757, 0.4951, 0.6866], ["Sc", 0.7326, 0.6716, 0.6208], ["Al", 0.9778, 0.3481, 0.7072], ["O", 0.9055, 0.266, 0.8451], ["O", 0.2783, 0.5566, 0.8563], ["O", 0.6699, 0.5861, 0.5639], ["O", 0.5458, 0.95, 0.8206], ["O", 0.5567, 0.545, 0.4851], ["O", 0.2265, 0.7265, 0.645], ["O", 0.8224, 0.4411, 0.8049], ["Sc", 0.014, 0.0387, 0.9222], ["O", 0.5024, 0.3316, 0.6929], ["O", 0.8588, 0.1365, 0.9104], ["O", 0.3865, 0.3724, 0.9876], ["O", 0.7283, 0.0893, 0.7876], ["Sc", 0.6742, 0.1262, 0.9168], ["Sc", 0.8844, 0.7603, 0.7188], ["O", 0.8819, 0.0713, 0.6669], ["Al", 0.6164, 0.6542, 0.518], ["Sc", 0.4473, 0.3202, 0.6296], ["Al", 0.2956, 0.8634, 0.6316], ["O", 0.5234, 0.5811, 0.8128], ["O", 0.8282, 0.9219, 0.7337], ["O", 0.6866, 0.1877, 0.857], ["Sc", 0.3042, 0.873, 0.9254], ["O", 0.4992, 0.7216, 0.5449], ["Sc", 0.7731, 0.9191, 0.6608], ["O", 0.8384, 0.6624, 0.7708], ["O", 0.9697, 0.0845, 0.7987], ["O", 0.2022, 0.9611, 0.6566], ["O", 0.3847, 0.7861, 0.7195], ["Sc", 0.0291, 0.0083, 0.6366], ["Sc", 0.2946, 0.1472, 0.866], ["Sc", 0.0983, 0.3312, 0.6253], ["O", 0.7831, 0.2281, 0.5968], ["O", 0.1902, 0.2241, 0.8151], ["O", 0.1321, 0.0783, 0.881], ["O", 0.5148, 0.1246, 0.7588], ["O", 0.4479, 0.538, 0.7316], ["O", 0.7382, 0.7452, 0.6814], ["Sc", 0.4974, 0.5618, 0.5889], ["O", 0.7141, 0.7405, 0.4892], ["Sc", 0.0974, 0.9976, 0.8254], ["Al", 0.8541, 0.3461, 0.5019], ["O", 0.754, 0.8498, 0.8189], ["O", 0.8981, 0.9035, 0.9761], ["Sc", 0.6825, 0.6793, 0.8057], ["O", 0.2606, 0.5133, 0.9466], ["Sc", 0.265, 0.716, 0.549], ["O", 0.1155, 0.1635, 0.6387], ["O", 0.0785, 0.4457, 0.8046], ["O", 0.1265, 0.3667, 0.7212], ["Sc", 0.2624, 0.5436, 0.635], ["Sc", 0.8355, 0.1036, 0.7352], ["Al", 0.822, 0.2093, 0.6494], ["O", 0.2718, 0.3412, 0.6455], ["O", 0.2039, 0.2452, 0.4876], ["O", 0.9292, 0.4857, 0.724], ["O", 0.9498, 0.9426, 0.8694], ["O", 0.5141, 0.5139, 0.8994], ["O", 0.0856, 0.5155, 0.6278], ["O", 0.4416, 0.1688, 0.8323], ["O", 0.3033, 0.1924, 0.7178], ["O", 0.0408, 0.6545, 0.8575], ["O", 0.5453, 0.6957, 0.6315], ["Sc", 0.1324, 0.6015, 0.9107], ["Sc", 0.9187, 0.3126, 0.9104], ["O", 0.2428, 0.7243, 0.4873], ["O", 0.8956, 0.6274, 0.6046], ["Sc", 0.0994, 0.5344, 0.7427], ["O", 0.6275, 0.3163, 0.8022], ["O", 0.3023, 0.3173, 0.8828], ["O", 0.3254, 0.8558, 0.579], ["O", 0.4012, 0.8982, 0.4575], ["O", 0.5908, 0.0893, 0.4606], ["O", 0.0245, 0.4504, 0.8988], ["Sc", 0.4042, 0.3961, 0.9215], ["O", 0.6907, 0.8662, 0.6095], ["O", 0.236, 0.5491, 0.6991], ["O", 0.6959, 0.497, 0.6401], ["O", 0.3615, 0.8883, 0.9902], ["O", 0.9442, 0.8447, 0.6544], ["Sc", 0.5484, 0.1495, 0.6979], ["O", 0.3706, 0.7785, 0.8246], ["O", 0.5897, 0.7656, 0.7596], ["O", 0.6846, 0.0788, 0.9764], ["O", 0.8633, 0.394, 0.4501], ["O", 0.3548, 0.3636, 0.778], ["O", 0.1048, 0.37, 0.5657], ["O", 0.0337, 0.2103, 0.9538], ["O", 0.4432, 0.1493, 0.6451], ["O", 0.8525, 0.4402, 0.5441], ["O", 0.278, 0.0106, 0.8074], ["Sc", 0.8364, 0.0783, 0.845], ["Al", 0.3948, 0.9331, 0.8313], ["Sc", 0.194, 0.712, 0.8277], ["Sc", 0.3165, 0.386, 0.7126], ["Sc", 0.0213, 0.2623, 0.7967], ["O", 0.3246, 0.5722, 0.5771], ["O", 0.6933, 0.9745, 0.8917], ["O", 0.9299, 0.2468, 0.7434], ["O", 0.4357, 0.4988, 0.6449], ["Sc", 0.6878, 0.5675, 0.898], ["O", 0.5987, 0.7317, 0.8678], ["Sc", 0.9217, 0.7865, 0.8396], ["O", 0.5236, 0.2474, 0.942], ["O", 0.0475, 0.6932, 0.7098], ["Sc", 0.5366, 0.806, 0.6872]]}, "definitions": "The barrier for holes is the channel's valence edge less the insulator's, and that for electrons is the insulator's conduction edge less the channel's. By our own rule, the glass's valence edge passes over one filled level for every 20 anions, which in oxides usually puts it 0.2 to 0.7 eV under the highest, and with nitrogen can put it further. Its conduction edge passes over up to as many empty levels that are spread over fewer than ten atoms.", "run_times": ["r²SCAN and HSE06 on the channel's crystal in our DFT code (8 atoms): 44 s on 16 vCPUs (Intel Xeon).", "melt, quench and vibrations of the glass with PET-MAD, 6 runs (110 atoms): 2,242 to 2,596 s each on 4 vCPUs (AMD EPYC).", "r²SCAN relaxation of the glass in our DFT code, 6 runs (110 atoms): 73 to 520 s each on 16 vCPUs (AMD EPYC, Intel Xeon).", "levels of the glass in our DFT code, once with HSE06 and twice with dielectric-dependent PBE0, 6 runs (110 atoms): 226 to 497 s each on 16 vCPUs (AMD EPYC, Intel Xeon).", "melt and quench of the insulator on the channel with PET-MAD, 10 runs (239 atoms): 478 to 1,425 s each on 16 vCPUs (AMD EPYC, Intel Xeon).", "r²SCAN relaxation of the stack in our DFT code, 10 runs (239 atoms): 214 to 675 s each on 16 vCPUs (AMD EPYC, Intel Xeon)."]}